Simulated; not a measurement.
{"material": "amorphous Nd₀.₇Ti₀.₃O₁.₆₅ on GaN", "family": "amorphous insulators on GaN and silicon carbide", "design": {"channel": "GaN", "host": "Nd", "guest": "Ti", "share": 0.3, "nitrogen": 0}, "what": "one cell of amorphous Nd₀.₇Ti₀.₃O₁.₆₅", "formula": "Nd26Ti11O61", "method": "Quenched from the melt with the learned potential PET-MAD, which also gave the vibrations, and relaxed with its cell in r²SCAN (our DFT code). The gap with vibrations is from one snapshot, so its difference from the gap at rest is noisy. A gap is at Γ. It passes over one filled level for every 20 anions, and up to as many empty ones that are spread over fewer than ten atoms. The optical permittivity is from r²SCAN in VASP.", "check_against_measurements": {"summary": "Barriers for holes were compared with 18 photoemission values from three groups, mostly of simple oxides on GaN. A change of insulator within one group's values was 0.63 eV off, against 1.03 eV for predicting no change, but among the metal oxides alone it was hardly better than predicting no change. Barriers for electrons failed the same check (1.6 eV off, no better than no change), and oxynitrides, the interface's own dipole and the other properties are unchecked.", "properties": {"barrier for holes": {"bar": "missed, with an error in a change of 0.63 eV, where 0.5 was allowed and predicting no change gives 1.03", "least_change_taken_as_resolved": "0.65 eV"}}, "failed": {"barrier for electrons": "an error in a change of 1.63 eV, against a bar of 0.50 and 1.60 for predicting no change"}}, "known_limit": "Against 12 measured cases on GaN and SiC, ten of this method's conduction edges were within about 0.8 eV, as often high as low. MgO's was about 3 eV too low, and that of an oxide of Al and Ti 1.5 eV too high. So a change in the barrier for electrons between insulators was no better than predicting none. Where our DFT code holds a lanthanide's 4f shell in the core, it uses pslibrary's PAW files with an added f projector. That projector was set by agreement with VASP, so a repeat in VASP isn't wholly independent.", "caveats": ["The learned potential treated Nd as La. DFT has Nd with its 4f shell in the core, so the edges leave out any 4f levels.", "By our own rule, a cell is partly crystallised if its cations' strongest Bragg peak is over half a perfect crystal's. Glassy ones have 0.15 to 0.4 of it, and some lie between.", "The hybrid's gaps of these glasses can miss those of real films by about 2 eV either way. Silica's is 9.9 eV against a measured 8.9 (Afanas'ev and Stesmans, 2000), and MgO's barriers on GaN are 2.3 eV for holes and 0.1 for electrons, against a measured 1.2 and 2.8 (Supardan and colleagues, 2019)."], "quench_ps": 13.8, "partly_crystallised": false, "density_g_cm3": 5.942, "optical_permittivity_zz": 4.194, "gap_ev": {"r2scan": 3.867, "hse06": 5.054, "dielectric_dependent_pbe0": 5.618, "dielectric_dependent_pbe0_with_vibrations": 5.507}, "cations": {"Nd": {"anions_around": 7.038, "median_bond_angstrom": 2.435}, "Ti": {"anions_around": 4.727, "median_bond_angstrom": 1.854}}, "largest_force_left_ev_angstrom": 0.035, "structure_from_learned_potential": {"lattice_angstrom": [[11.525, 0.0, 0.0], [0.0, 11.525, 0.0], [0.0, 0.0, 11.525]], "sites_fractional": [["O", 0.9772, 0.1853, 0.4048], ["Nd", 0.5864, 0.2997, 0.2248], ["Nd", 0.4484, 0.3292, 0.5848], ["O", 0.8121, 0.2574, 0.8365], ["Nd", 0.5219, 0.6952, 0.4108], ["Nd", 0.0398, 0.8657, 0.729], ["O", 0.6379, 0.0382, 0.663], ["O", 0.0587, 0.6112, 0.7629], ["Ti", 0.049, 0.068, 0.479], ["O", 0.1642, 0.441, 0.8939], ["O", 0.3259, 0.3783, 0.7284], ["O", 0.0671, 0.6181, 0.0267], ["O", 0.2041, 0.0966, 0.4807], ["O", 0.3722, 0.1077, 0.8594], ["Ti", 0.4631, 0.1874, 0.9734], ["Nd", 0.013, 0.3823, 0.458], ["O", 0.0733, 0.309, 0.6411], ["O", 0.4717, 0.4781, 0.2395], ["O", 0.8196, 0.509, 0.8328], ["Nd", 0.8213, 0.1376, 0.6735], ["O", 0.2269, 0.3971, 0.3011], ["Nd", 0.1436, 0.4344, 0.1062], ["O", 0.1321, 0.799, 0.2347], ["O", 0.7385, 0.4561, 0.142], ["O", 0.7812, 0.8353, 0.3482], ["O", 0.5969, 0.4621, 0.6519], ["O", 0.4926, 0.5178, 0.8857], ["O", 0.8394, 0.4149, 0.5802], ["O", 0.03, 0.5773, 0.5016], ["Nd", 0.6508, 0.3885, 0.8499], ["O", 0.6044, 0.2637, 0.0152], ["Nd", 0.5642, 0.0911, 0.4571], ["O", 0.5767, 0.7665, 0.2299], ["Nd", 0.9875, 0.7516, 0.3896], ["O", 0.3295, 0.6617, 0.3065], ["O", 0.002, 0.0494, 0.6302], ["O", 0.5689, 0.0373, 0.955], ["Ti", 0.3365, 0.4509, 0.8765], ["Nd", 0.0311, 0.8407, 0.0556], ["O", 0.7975, 0.2279, 0.1861], ["Ti", 0.5022, 0.0725, 0.7422], ["Nd", 0.274, 0.1577, 0.2849], ["Nd", 0.9883, 0.374, 0.8149], ["O", 0.502, 0.7691, 0.9167], ["Nd", 0.4991, 0.6727, 0.741], ["Ti", 0.3445, 0.4963, 0.3272], ["O", 0.2963, 0.6135, 0.789], ["Nd", 0.3242, 0.9113, 0.5623], ["O", 0.55, 0.2303, 0.7724], ["O", 0.0749, 0.187, 0.8806], ["Nd", 0.2058, 0.1708, 0.7219], ["Ti", 0.7422, 0.7875, 0.1932], ["O", 0.2133, 0.9681, 0.7316], ["O", 0.1592, 0.7867, 0.8955], ["O", 0.4128, 0.1176, 0.615], ["O", 0.0066, 0.9543, 0.3814], ["Nd", 0.7728, 0.1256, 0.9856], ["Nd", 0.3293, 0.9052, 0.9013], ["O", 0.3762, 0.4936, 0.4792], ["Ti", 0.285, 0.8085, 0.2427], ["O", 0.6986, 0.6066, 0.4833], ["O", 0.4296, 0.2317, 0.3733], ["Ti", 0.0891, 0.124, 0.0266], ["O", 0.6936, 0.7413, 0.7174], ["Nd", 0.4851, 0.6387, 0.067], ["O", 0.2966, 0.5615, 0.0117], ["Nd", 0.8667, 0.6164, 0.6685], ["Nd", 0.2136, 0.606, 0.6011], ["O", 0.8934, 0.7301, 0.1803], ["Nd", 0.7047, 0.8493, 0.8921], ["Nd", 0.8617, 0.597, 0.012], ["Nd", 0.7265, 0.8689, 0.5513], ["O", 0.4516, 0.9135, 0.7342], ["O", 0.5376, 0.8882, 0.4668], ["O", 0.9698, 0.4329, 0.261], ["O", 0.6227, 0.0921, 0.2684], ["Nd", 0.5233, 0.9625, 0.1547], ["O", 0.4209, 0.1445, 0.1218], ["O", 0.3405, 0.9422, 0.3101], ["Ti", 0.6954, 0.4537, 0.5267], ["O", 0.3738, 0.3241, 0.9656], ["O", 0.8219, 0.0091, 0.8246], ["O", 0.1553, 0.7938, 0.5624], ["O", 0.8987, 0.7776, 0.9058], ["Nd", 0.8387, 0.0521, 0.2907], ["O", 0.6336, 0.337, 0.442], ["O", 0.955, 0.0533, 0.0774], ["O", 0.738, 0.928, 0.12], ["O", 0.1784, 0.997, 0.0258], ["Ti", 0.1615, 0.6241, 0.893], ["O", 0.9083, 0.7928, 0.5827], ["O", 0.6966, 0.7033, 0.0495], ["Ti", 0.865, 0.3692, 0.1632], ["O", 0.9496, 0.3834, 0.0293], ["O", 0.3583, 0.8163, 0.1056], ["O", 0.3929, 0.7159, 0.5714], ["O", 0.7674, 0.0607, 0.4779], ["O", 0.1462, 0.2244, 0.1347]]}, "structure_after_r2scan": {"lattice_angstrom": [[11.471, 0.053, 0.207], [0.053, 11.404, 0.115], [0.207, 0.115, 11.227]], "sites_fractional": [["O", 0.9638, 0.1985, 0.408], ["Nd", 0.5962, 0.3082, 0.2274], ["Nd", 0.4636, 0.3318, 0.5712], ["O", 0.8151, 0.2492, 0.8392], ["Nd", 0.5005, 0.7012, 0.4081], ["Nd", 0.0333, 0.8802, 0.7277], ["O", 0.6485, 0.9879, 0.6992], ["O", 0.0633, 0.5933, 0.7616], ["Ti", 0.0438, 0.0834, 0.4801], ["O", 0.1681, 0.4308, 0.8972], ["O", 0.3477, 0.3547, 0.7396], ["O", 0.0601, 0.6125, 0.0272], ["O", 0.2019, 0.1122, 0.4835], ["O", 0.3879, 0.1127, 0.8585], ["Ti", 0.4584, 0.1857, 0.9907], ["Nd", 0.0103, 0.394, 0.4655], ["O", 0.0853, 0.3202, 0.6402], ["O", 0.4753, 0.4831, 0.2308], ["O", 0.814, 0.495, 0.8406], ["Nd", 0.8014, 0.119, 0.6854], ["O", 0.2325, 0.3894, 0.2983], ["Nd", 0.1424, 0.428, 0.108], ["O", 0.1223, 0.8027, 0.2239], ["O", 0.7467, 0.4565, 0.1615], ["O", 0.7878, 0.8421, 0.3427], ["O", 0.5919, 0.4763, 0.6475], ["O", 0.4976, 0.5076, 0.8921], ["O", 0.8402, 0.4507, 0.576], ["O", 0.0483, 0.5882, 0.4838], ["Nd", 0.6536, 0.3763, 0.8296], ["O", 0.5997, 0.2657, 0.0091], ["Nd", 0.5687, 0.089, 0.4575], ["O", 0.5731, 0.7668, 0.2277], ["Nd", 0.9886, 0.7629, 0.3911], ["O", 0.3226, 0.6624, 0.2984], ["O", 0.9938, 0.061, 0.6343], ["O", 0.5734, 0.0351, 0.9659], ["Ti", 0.3401, 0.4416, 0.8794], ["Nd", 0.0237, 0.8332, 0.0459], ["O", 0.7987, 0.2233, 0.1864], ["Ti", 0.5045, 0.0643, 0.7389], ["Nd", 0.2772, 0.1742, 0.2938], ["Nd", 0.99, 0.3663, 0.8202], ["O", 0.4951, 0.7694, 0.9065], ["Nd", 0.4967, 0.6622, 0.7395], ["Ti", 0.3447, 0.4956, 0.3218], ["O", 0.3009, 0.5962, 0.7859], ["Nd", 0.3174, 0.9216, 0.5587], ["O", 0.5986, 0.218, 0.7007], ["O", 0.0833, 0.1875, 0.8854], ["Nd", 0.2154, 0.18, 0.7185], ["Ti", 0.7402, 0.7852, 0.1907], ["O", 0.2094, 0.9788, 0.7335], ["O", 0.1574, 0.7819, 0.8863], ["O", 0.4146, 0.1193, 0.6096], ["O", 0.0094, 0.9665, 0.3828], ["Nd", 0.7708, 0.1189, 0.9964], ["Nd", 0.3221, 0.9028, 0.8981], ["O", 0.3745, 0.5009, 0.4778], ["Ti", 0.2758, 0.8131, 0.2373], ["O", 0.6793, 0.6353, 0.472], ["O", 0.4424, 0.2459, 0.3765], ["Ti", 0.0882, 0.1179, 0.0338], ["O", 0.6905, 0.7276, 0.7189], ["Nd", 0.4807, 0.6411, 0.0647], ["O", 0.291, 0.5615, 0.017], ["Nd", 0.8746, 0.6287, 0.6943], ["Nd", 0.2118, 0.6171, 0.598], ["O", 0.8907, 0.7253, 0.1726], ["Nd", 0.7003, 0.8467, 0.8834], ["Nd", 0.8559, 0.588, 0.0151], ["Nd", 0.7168, 0.8514, 0.547], ["O", 0.4412, 0.9182, 0.7262], ["O", 0.5313, 0.8957, 0.4605], ["O", 0.9822, 0.4288, 0.2633], ["O", 0.6243, 0.0957, 0.2656], ["Nd", 0.5247, 0.9599, 0.162], ["O", 0.4126, 0.1327, 0.1364], ["O", 0.3298, 0.936, 0.3192], ["Ti", 0.696, 0.4819, 0.5193], ["O", 0.3647, 0.3185, 0.9888], ["O", 0.8391, 0.9965, 0.8444], ["O", 0.1498, 0.8057, 0.5625], ["O", 0.8956, 0.7553, 0.8795], ["Nd", 0.8399, 0.0487, 0.2947], ["O", 0.6438, 0.3656, 0.4301], ["O", 0.9516, 0.0459, 0.087], ["O", 0.7378, 0.9264, 0.115], ["O", 0.1736, 0.9865, 0.0244], ["Ti", 0.1623, 0.6154, 0.894], ["O", 0.9048, 0.801, 0.5852], ["O", 0.6918, 0.7001, 0.045], ["Ti", 0.8723, 0.364, 0.1743], ["O", 0.951, 0.3825, 0.0326], ["O", 0.3624, 0.826, 0.1011], ["O", 0.3859, 0.725, 0.5767], ["O", 0.7592, 0.0535, 0.4874], ["O", 0.1442, 0.2169, 0.1432]]}, "run_times": ["r²SCAN and HSE06 on the channel's crystal in our DFT code (4 atoms): 11 s on 16 vCPUs (Intel Xeon).", "melt, quench and vibrations of the glass with PET-MAD, 6 runs (98 atoms): 2,067 to 2,386 s each on 4 vCPUs (AMD EPYC).", "r²SCAN relaxation of the glass in our DFT code, 6 runs (98 atoms): 191 to 723 s each on 16 vCPUs (AMD EPYC, Intel Xeon).", "levels of the glass in our DFT code, once with HSE06 and twice with dielectric-dependent PBE0, 6 runs (98 atoms): 285 to 993 s each on 16 vCPUs (AMD EPYC, Intel Xeon).", "melt and quench of the insulator on the channel with PET-MAD, 10 runs (283 atoms): 814 to 1,801 s each on 16 vCPUs (AMD EPYC, Intel Xeon).", "r²SCAN relaxation of the stack in our DFT code, 10 runs (373 atoms): 473 to 1,385 s each on 16 vCPUs (AMD EPYC, Intel Xeon)."]}